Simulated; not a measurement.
{"formula": "Nd3TaO7", "space_group": "C222_1", "property": "surface energy and band edges", "of": {"face": "(1 1 0)", "terminations": ["O, with 2 O at 0.30 Å beneath it as cut", "O, with O at 1.39 Å and 2 O at 1.55 Å beneath it as cut"]}, "method": {"name": "r²SCAN on a slab, with HSE06 for the band edges that are marked so", "program": "our DFT code", "known_error": "In our tests on ten faces, ionisation energies were on average 0.4 eV off in HSE06 and 0.8 in r²SCAN, and up to 1.1 and 1.7 too low (MgO), and seven faces' affinities 0.3 and 0.4 eV off on average, and up to 0.9 and 1.2; the surface energy is untested."}, "notes": ["The band edges are the crystal's own, and leave out the face's states in the gap, which either side may hold.", "The cut parts a slightly buckled plane of atoms, and a face that ends in the whole plane can have very different values.", "The cut breaks 15.6 Nd–O (2.31 to 3.13 Å) and 2.0 Ta–O (2.04 Å) bonds per nm², for the two new faces together.", "The slab's two sides differ, so its energy and stress are their means, and any pair of numbers is in the order of the terminations.", "The band edges leave out the 4f levels of Nd, which may really lie in the gap and set the ionisation energy or the affinity.", "The slab is bare and stoichiometric. A learned potential (PET-OMat) chose its cut and starting positions, from which r²SCAN relaxed it, with its middle held. A reconstruction may have been missed.", "The remaining notes are on the crystal's structure and ground state.", "Nd is calculated as trivalent, with its 4f electrons held in the core, so their moment and levels are left out. Its PAW file is pslibrary's, regenerated with an added f projector that was set by agreement with VASP.", "The gap in r²SCAN is usually too narrow, but the 4f levels that are left out, above all Pr's and Tb's, can really lie inside a wide gap, and make the real one narrower still.", "With spin–orbit coupling a gap in r²SCAN is usually too narrow, so it needn't be nearer the real one than the gap without.", "The ground state's values with spin–orbit coupling are our DFT code's without it, plus the changes that VASP finds in r²SCAN, since our DFT code can't add it with our PAW files that hold 4f electrons in the core."], "caution": "Some of these results are doubtful; see the notes after them.", "structure": {"cell": {"a": 7.766, "b": 10.863, "c": 7.665}, "sites": [["Nd", "4a", -0.0335, 0, 0], ["Nd", "8c", 0.2326, 0.2689, 0.2588], ["Ta", "4a", 0.4985, 0, 0], ["O", "4b", 0, 0.1368, 0.25], ["O", "4b", 0, 0.442, 0.25], ["O", "4b", 0, 0.8704, 0.25], ["O", "8c", 0.1735, 0.3744, 0.5396], ["O", "8c", 0.1988, 0.3796, 0.9778]], "relaxed_in": "r²SCAN", "starting_structure": "a measured one from the Crystallography Open Database", "slab": {"atoms": 66, "thickness_A": 19.0, "surface_cell": {"a": 6.68, "b": 7.67, "gamma": 90.0}}}, "values": {"mean_surface_energy_J_per_m2": 1.07, "ionisation_energy_eV": [6.12, 6.8], "electron_affinity_eV": [2.05, 2.73], "ionisation_energy_hse06_eV": [6.82, 7.5], "electron_affinity_hse06_eV": [1.68, 2.36], "filled_surface_states_above_valence_top_eV": 0.44, "mean_tensile_surface_stress_averaged_over_directions_N_per_m": 1.6, "outer_atoms_move_out_from_slab_middle_A": [{"O": -0.18}, {"O": -0.2}]}, "ground_state": {"method": "r²SCAN", "program": "our DFT code", "energy_above_hull_meV_per_atom": 0, "magnetic_order_without_4f_moments": "none"}, "notes_on_the_results": {"notes": ["The surface stress isn't converged with thickness: a thinner slab gives 1.3 N/m.", "The values leave out spin–orbit coupling, which takes the crystal's gap from 4.07 to 3.96 eV, and can move both band edges.", "The remaining notes are on the crystal's structure and ground state.", "The ground state's band edges weren't searched for again with spin–orbit coupling, so its gap with that may be too wide."]}, "run_times": {"this_property": ["The learned potential PET-OMat, first guess at the structure, which DFT may not use (22 atoms): 8 s on 4 vCPUs (Intel Xeon).", "The learned potential PET-OMat, screening and relaxations of candidate slabs, 4 runs: from 1.8 min (at most 128 atoms, 1 face) to 6.7 min (at most 128 atoms, 13 faces) on 16 vCPUs (Intel Xeon), summing to 14 min.", "Our DFT code, r²SCAN relaxation in a fixed cell, 6 runs (cell with vacuum): from 38 s (66 atoms, 9 k-points, 6 steps) to 2.5 min (132 atoms, 6 k-points, 7 steps) on 16 vCPUs, summing to 7.5 min.", "Our DFT code, r²SCAN single point, 9 runs (cell with vacuum): from 16 s (44 atoms, 9 k-points) to 78 s (66 atoms, 9 k-points) on 16 vCPUs, summing to 5.9 min.", "Our DFT code, r²SCAN single point, 5 runs: from 24 s (22 atoms, 36 k-points) to 56 s (44 atoms, 4 k-points, cell with vacuum) on 4 vCPUs (Intel Xeon), summing to 3.5 min.", "Our DFT code, r²SCAN single point with band energies, 3 runs (cell with vacuum): from 46 s (66 atoms, 9 k-points, bands at 20 k-points) to 2.4 min (132 atoms, 6 k-points, bands at 14 k-points) on 16 vCPUs (AMD EPYC), summing to 4.1 min.", "Our DFT code, r²SCAN single point with band energies (22 atoms, 3×3×3 k-mesh, bands at 1 k-point): 18 s on 4 vCPUs (Intel Xeon).", "Our DFT code, HSE06 single point with band energies (22 atoms, 3×3×3 k-mesh, bands at 4 k-points): 2.0 min on 16 vCPUs (AMD EPYC).", "Our DFT code, HSE06 single point (88 atoms, 2 k-points, cell with vacuum): 60 min on 32 vCPUs (Intel Xeon).", "Our DFT code, HSE06 single point, 2 runs (44 atoms, 4 k-points, cell with vacuum): 14 to 18 min each on 16 vCPUs (Intel Xeon).", "Together these used 50 vCPU-hours.", "These runs were for 3 cuts of its faces together."]}}